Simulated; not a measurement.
{"formula": "BaIr2In9", "space_group": "P6/mmm", "property": "shifts of the vibrations at Γ with pressure", "method": {"name": "harmonic modes at Γ, from force constants by perturbation theory in r²SCAN, in cells with 2% less and more volume, with the shape and atoms relaxed", "program": "The DFT code, with our own scripts for the modes and their slopes", "known_error": "In our only test on a metal, Sb, the slope was nearly twice the measured one, while in 14 insulators without moments, half of 62 measured slopes, all under 10 cm⁻¹ per GPa, were met within 0.4."}, "notes": ["A Grüneisen parameter is −d ln ν/d ln V, and a slope is that times the frequency over the bulk modulus, both at zero pressure and 0 K.", "Under 50 cm⁻¹ neither a Grüneisen parameter nor a slope counts as a value, since a small error in the forces can change them much.", "In our tests, two codes' Grüneisen parameters differed by up to 0.15 for lines above 170 cm⁻¹, and mostly by up to 0.4 for those from 90 to 150, and none under 90 was compared. For a line near 90 cm⁻¹ that pressure softens fast, they were −5.9 and −4.4.", "In our tests on 20 non-magnetic metals in r²SCAN, 1.5 times the k-points along each axis changed the highest line's Grüneisen parameter by 3% or less in 18, and by 10 and 14% in the other two.", "The k-points can move a metal's low modes far: in our tests a denser mesh raised one by half in one metal, and made a large imaginary one real in another.", "The values leave out spin–orbit coupling."], "caution": "Some of these results are doubtful; see the notes after them.", "structure": {"cell": {"a": 8.92, "c": 4.33}, "sites": [["Ba", "1a", 0, 0, 0], ["Ir", "2c", "1/3", "2/3", 0], ["In", "3f", 0.5, 0, 0], ["In", "6m", 0.2075, 0.415, 0.5]], "relaxed_in": "r²SCAN", "starting_structure": "a measured one from the Crystallography Open Database"}, "values": {"highest_mode_slope_cm-1_per_GPa": 5.9, "highest_mode_gruneisen_parameter": 1.56, "least_gruneisen_parameter_of_modes_from_50_cm-1": 0.6, "modes": [{"frequency_cm-1": 20, "symmetry": "B1u", "allowed_in": "neither Raman nor infrared", "gruneisen_parameter": null, "slope_cm-1_per_GPa": null, "kinetic_energy_and_motion": "In 100%"}, {"frequency_cm-1": 39, "symmetry": "E1u", "allowed_in": "infrared", "gruneisen_parameter": null, "slope_cm-1_per_GPa": null, "kinetic_energy_and_motion": "Ba 78%"}, {"frequency_cm-1": 51, "symmetry": "A2u", "allowed_in": "infrared", "gruneisen_parameter": 4.2, "slope_cm-1_per_GPa": 3.2, "kinetic_energy_and_motion": "Ba 85%"}, {"frequency_cm-1": 58, "symmetry": "A2u", "allowed_in": "infrared", "gruneisen_parameter": 2.7, "slope_cm-1_per_GPa": 2.3, "kinetic_energy_and_motion": "In 51%, Ir 43%"}, {"frequency_cm-1": 61, "symmetry": "B1g", "allowed_in": "neither Raman nor infrared", "gruneisen_parameter": 1.7, "slope_cm-1_per_GPa": 1.5, "kinetic_energy_and_motion": "Ir 73%, In 27%"}, {"frequency_cm-1": 68, "symmetry": "E1u", "allowed_in": "infrared", "gruneisen_parameter": 0.6, "slope_cm-1_per_GPa": 0.7, "kinetic_energy_and_motion": "In 83%"}, {"frequency_cm-1": 71, "symmetry": "E2u", "allowed_in": "neither Raman nor infrared", "gruneisen_parameter": 1.6, "slope_cm-1_per_GPa": 1.6, "kinetic_energy_and_motion": "In 100%"}, {"frequency_cm-1": 77, "symmetry": "A2g", "allowed_in": "neither Raman nor infrared", "gruneisen_parameter": 1.8, "slope_cm-1_per_GPa": 2.1, "kinetic_energy_and_motion": "In 100%"}, {"frequency_cm-1": 79, "symmetry": "E2g", "allowed_in": "Raman", "gruneisen_parameter": 1.7, "slope_cm-1_per_GPa": 2.0, "kinetic_energy_and_motion": "In 96%"}, {"frequency_cm-1": 98, "symmetry": "E1u", "allowed_in": "infrared", "gruneisen_parameter": 2.3, "slope_cm-1_per_GPa": 3.4, "kinetic_energy_and_motion": "In 74%, Ir 21%"}, {"frequency_cm-1": 101, "symmetry": "E1g", "allowed_in": "Raman", "gruneisen_parameter": 1.9, "slope_cm-1_per_GPa": 2.8, "kinetic_energy_and_motion": "In 100%"}, {"frequency_cm-1": 112, "symmetry": "B2u", "allowed_in": "neither Raman nor infrared", "gruneisen_parameter": 0.7, "slope_cm-1_per_GPa": 1.1, "kinetic_energy_and_motion": "In 100%"}, {"frequency_cm-1": 117, "symmetry": "E1u", "allowed_in": "infrared", "gruneisen_parameter": 1.7, "slope_cm-1_per_GPa": 2.9, "kinetic_energy_and_motion": "In 94%"}, {"frequency_cm-1": 118, "symmetry": "E2g", "allowed_in": "Raman", "gruneisen_parameter": 2.0, "slope_cm-1_per_GPa": 3.5, "kinetic_energy_and_motion": "In 100%"}, {"frequency_cm-1": 119, "symmetry": "A1g", "allowed_in": "Raman", "gruneisen_parameter": 1.0, "slope_cm-1_per_GPa": 1.8, "kinetic_energy_and_motion": "In 100%"}, {"frequency_cm-1": 120, "symmetry": "E2u", "allowed_in": "neither Raman nor infrared", "gruneisen_parameter": 1.4, "slope_cm-1_per_GPa": 2.5, "kinetic_energy_and_motion": "In 100%"}, {"frequency_cm-1": 126, "symmetry": "B1g", "allowed_in": "neither Raman nor infrared", "gruneisen_parameter": 1.6, "slope_cm-1_per_GPa": 3.0, "kinetic_energy_and_motion": "In 73%, Ir 27%"}, {"frequency_cm-1": 129, "symmetry": "B1u", "allowed_in": "neither Raman nor infrared", "gruneisen_parameter": 2.3, "slope_cm-1_per_GPa": 4.4, "kinetic_energy_and_motion": "In 100%"}, {"frequency_cm-1": 145, "symmetry": "A2u", "allowed_in": "infrared", "gruneisen_parameter": 1.5, "slope_cm-1_per_GPa": 3.2, "kinetic_energy_and_motion": "In 81%, Ir 19%"}, {"frequency_cm-1": 151, "symmetry": "E2g", "allowed_in": "Raman", "gruneisen_parameter": 1.7, "slope_cm-1_per_GPa": 3.8, "kinetic_energy_and_motion": "Ir 96%"}, {"frequency_cm-1": 229, "symmetry": "B2u", "allowed_in": "neither Raman nor infrared", "gruneisen_parameter": 1.38, "slope_cm-1_per_GPa": 4.7, "kinetic_energy_and_motion": "In 100%"}, {"frequency_cm-1": 255, "symmetry": "E1u", "allowed_in": "infrared", "gruneisen_parameter": 1.56, "slope_cm-1_per_GPa": 5.9, "kinetic_energy_and_motion": "In 72%, Ir 28%"}], "bulk_modulus_GPa": 67, "percent_change_of_axes_for_1_percent_of_volume": {"a": 0.25, "c": 0.5}}, "ground_state": {"method": "r²SCAN", "program": "dft", "energy_above_hull_meV_per_atom": 0, "magnetic_order": "none"}, "notes_on_the_results": {"notes": ["If it's really a metal, free electrons largely hide the infrared lines.", "A separate calculation of its harmonic spectrum, by frozen waves, found no imaginary mode at its own wavevectors."]}, "run_times": {"this_property": ["r²SCAN relaxation in a fixed cell, 5 runs (12 atoms, 432 k-points): from 12 s (1 step) to 21 s (3 steps) on 16 vCPUs (AMD EPYC), summing to 76 s.", "r²SCAN DFPT Γ-point phonons with their ground state, 3 runs (12 atoms, 432 k-points): 20 to 25 min each on 16 vCPUs (AMD EPYC), summing to 65 min.", "Together these used 18 vCPU-hours."]}}